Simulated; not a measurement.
{"formula": "Ga5As2PS3", "space_group": "Pmm2", "property": "elastic stiffness", "method": {"name": "r²SCAN, from the stresses under strains of about 1% with the atoms relaxed, at 0 K", "program": "dft", "known_error": "In our tests of r²SCAN on semiconductors and insulators without moments, the bulk modulus was typically 6% from the measured one (167 crystals), and the shear modulus 4%, mostly too high (57)."}, "notes": ["The constants are the independent ones, in Voigt's notation, with x along a and y in the plane of a and b.", "The first three moduli are a polycrystal's, as Hill's means of Reuss's and Voigt's bounds, and they give the sound speeds and the Debye temperature. The hydrostatic bulk modulus is a single crystal's, in the limit of zero pressure. The minimum conductivity is Cahill's estimate of what vibrations alone would carry in the same solid fully disordered, at high temperature, and isn't the crystal's.", "An elastically stable crystal can still have unstable vibrations.", "The remaining notes are on the crystal's structure and ground state.", "The gap in r²SCAN is typically 20 to 30% too narrow, by our tests."], "structure": {"cell": {"a": 3.853, "b": 11.556, "c": 5.521}, "sites": [["Ga", "1a", 0, 0, 0], ["Ga", "2g", 0, 0.3448, 0.0127], ["Ga", "2h", 0.5, 0.1686, 0.4881], ["As", "2g", 0, 0.174, 0.7508], ["P", "1c", 0.5, 0, 0.2465], ["S", "1b", 0, 0.5, 0.7801], ["S", "2h", 0.5, 0.3373, 0.2628]], "relaxed_in": "r²SCAN", "starting_structure": "a calculated one, made by putting other elements into a structure from the Materials Project or the Crystallography Open Database and relaxing it with the learned potential PET-OMat"}, "values": {"bulk_modulus_GPa": 53.2, "shear_modulus_GPa": 32.0, "young_modulus_GPa": 79.9, "poisson_ratio": 0.25, "elastically_stable": true, "elastic_constants_GPa": {"C11": 129, "C12": 11.4, "C13": 34.2, "C22": 116, "C23": 32.2, "C33": 81.3, "C44": 30.7, "C55": 45.3, "C66": 16.0}, "density_g_per_cm3": 4.23, "hydrostatic_bulk_modulus_GPa": 52.9, "bulk_modulus_bounds_GPa": [52.9, 53.5], "shear_modulus_bounds_GPa": [29.0, 34.9], "universal_anisotropy_index": 1.0, "bulk_over_shear_modulus": 1.66, "young_moduli_along_x_y_z_GPa": [114, 103, 64.8], "linear_compressibilities_along_x_y_z_per_TPa": [5.18, 5.97, 7.75], "longitudinal_sound_speed_km_per_s": 4.76, "transverse_sound_speed_km_per_s": 2.75, "mean_sound_speed_km_per_s": 3.05, "debye_temperature_K": 323, "minimum_lattice_thermal_conductivity_W_per_m_K": 0.72}, "ground_state": {"method": "r²SCAN", "program": "dft", "energy_above_hull_meV_per_atom": 17, "magnetic_order": "none"}, "run_times": {"this_property": ["r²SCAN relaxation in a fixed cell for the elastic constants, 6 runs (11 atoms, 72 k-points, 5 steps): 19 to 26 s each on 16 vCPUs (AMD EPYC), summing to 2.2 min.", "r²SCAN relaxation in a fixed cell for the elastic constants (11 atoms, 72 k-points, 3 steps): 32 s on 4 vCPUs (AMD EPYC).", "Together these used 38 vCPU-minutes."]}}